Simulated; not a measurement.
{"formula": "Bi3ScO6", "space_group": "P2_1/c", "property": "Seebeck coefficient against doping and temperature", "of": {"carriers": "holes"}, "method": {"name": "Boltzmann equation at a constant relaxation time, on HSE06's bands with spin–orbit coupling, as our own script fitted them to its levels and r²SCAN's", "program": "The DFT code and BoltzTraP2 26.3.1", "known_error": "In our only tests with gaps over 1 eV in r²SCAN, on three oxides and TiCoSb, whose gaps reach 2.2 eV, it fell short of all 14 measured coefficients, typically by a third. Our checks add no k-points between the lines that a note describes, so a value can occasionally be off by several times what they show, above all where many bands cross near an edge, as in a supercell."}, "notes": ["Each mass is that of one parabolic band with as many holes and the same conductivity or Seebeck coefficient.", "The values without an axis are for grains of all orientations side by side. In so low a symmetry the axes are the conductivity's principal ones, which are found anew at each doping and temperature.", "While one sign of carrier conducts, the coefficient depends on how the relaxation time changes with energy, and not on its length. The second set of values has scattering in proportion to the density of states, which in doped crystals missed measurements by more, nearly always falling short, and sometimes had the wrong sign.", "Doping only moves the Fermi level in the static crystal's bands, which is crude at 10²¹ per cm³. Phonon drag and polarons are left out, and whether the crystal can be so doped or so heated isn't calculated.", "The remaining notes are on the crystal's structure and ground state.", "With spin–orbit coupling a gap in r²SCAN is usually too narrow, so it needn't be nearer the real one than the gap without."], "caution": "Some of these results are doubtful; see the notes after them.", "structure": {"cell": {"a": 5.677, "b": 6.205, "c": 10, "beta": 123.83}, "sites": [["Bi", "2a", 0, 0, 0], ["Bi", "4e", 0.2321, 0.0329, 0.7446], ["Sc", "2d", 0.5, 0, 0.5], ["O", "4e", 0.1209, 0.1641, 0.4425], ["O", "4e", 0.2793, 0.6994, 0.4275], ["O", "4e", 0.4105, 0.0567, 0.2653]], "relaxed_in": "r²SCAN", "starting_structure": "a calculated one from the Alexandria database"}, "values": {"net_doping_per_cm3": [1e+18, 1e+19, 1e+20, 1e+21], "seebeck_coefficient_microvolt_per_K": {"300 K": [608, 414, 244, 105], "600 K": [736, 538, 343, 159], "900 K": [784, 586, 388, 196]}, "seebeck_coefficient_with_scattering_by_density_of_states_microvolt_per_K": {"300 K": [450, 257, 98, 34], "600 K": [611, 413, 224, 81], "900 K": [694, 496, 301, 129]}, "seebeck_coefficient_by_axis_microvolt_per_K": {"best conducting": {"300 K": [609, 415, 244, 105], "600 K": [736, 538, 342, 158], "900 K": [780, 582, 384, 190]}, "second": {"300 K": [604, 411, 242, 108], "600 K": [740, 542, 347, 165], "900 K": [791, 593, 395, 203]}, "third": {"300 K": [614, 419, 246, 101], "600 K": [730, 532, 336, 150], "900 K": [780, 581, 384, 191]}}, "conductivity_over_relaxation_time_1e18_per_ohm_m_s": {"300 K": [0.02, 0.2, 1.9, 15], "600 K": [0.013, 0.13, 1.3, 11], "900 K": [0.01, 0.1, 0.98, 8.8]}, "conductivity_over_relaxation_time_by_axis_1e18_per_ohm_m_s": {"best conducting": {"300 K": [0.026, 0.25, 2.4, 18], "600 K": [0.017, 0.17, 1.6, 14], "900 K": [0.012, 0.12, 1.2, 11]}, "second": {"300 K": [0.023, 0.23, 2.1, 16], "600 K": [0.015, 0.15, 1.5, 13], "900 K": [0.012, 0.12, 1.2, 10]}, "third": {"300 K": [0.012, 0.12, 1.2, 9.0], "600 K": [0.0081, 0.081, 0.79, 6.6], "900 K": [0.0058, 0.058, 0.57, 5.0]}}, "fermi_level_below_the_valence_band_top_eV": {"300 K": [-0.1, -0.04, 0.03, 0.12], "600 K": [-0.29, -0.17, -0.05, 0.09], "900 K": [-0.52, -0.34, -0.16, 0.04]}, "conductivity_mass_in_electron_masses": {"300 K": [1.4, 1.4, 1.5, 1.9], "600 K": [2.1, 2.1, 2.1, 2.5], "900 K": [2.8, 2.8, 2.9, 3.2]}, "seebeck_mass_in_electron_masses": {"300 K": [2.4, 2.5, 3.0, 3.8], "600 K": [3.3, 3.3, 3.3, 3.3], "900 K": [3.2, 3.2, 3.2, 3.1]}, "highest_power_factor_over_relaxation_time_1e10_W_per_m_K2_s": {"300 K": 18, "600 K": 28, "900 K": 34}, "doping_at_that_power_factor_per_cm3": {"300 K": 6e+20, "600 K": 8e+20, "900 K": 1e+21}, "seebeck_coefficient_at_that_power_factor_microvolt_per_K": {"300 K": 137, "600 K": 177, "900 K": 196}, "gap_of_these_bands_eV": 2.95}, "ground_state": {"method": "r²SCAN", "program": "dft", "energy_above_hull_meV_per_atom": 72, "magnetic_order": "none"}, "notes_on_the_results": {"notes": ["The bands are r²SCAN's, corrected by a fit to HSE06's own levels at 36 k-points. Near the edges the fit misses a point that is left out of it by about 7 meV, on average.", "The bands have a gap of 2.95 eV, against a gap of 2.33 eV in r²SCAN with spin–orbit coupling.", "Within 0.3 eV of their top, the valence bands have maxima at the zone-boundary point k = (0, 0.5, 0.5) (one valley), at the zone-boundary point k = (0, 0.5, 0.5) (one valley, 0.04 eV lower), at a point near k = (0.33, 0, −0.15) (2 valleys, 0.08 eV lower) and at a point near k = (0.42, 0, −0.6) (2 valleys, 0.23 eV lower). Here k is in the reciprocal axes of the conventional cell. Valleys with a barrier of under 15 meV between them count as one. Where two bands cross, the interpolation can make the crossing look like a valley.", "The sums count the calculated bands' states within 1.2 eV of the band edges, with BoltzTraP2's limit on the Fermi function's argument (fd._FD_XMAX) set to 60. For the second set, our script finds the mean squared velocity at each energy in bins of 0.005 meV, on up to eight randomly shifted k-meshes.", "BoltzTraP2 interpolated the bands from 1,343 k-points that symmetry leaves distinct, and misses further points near the edges by about 1 meV. The crystal's lattice planes lie up to 8.3 Å apart, so each k-point near a band edge was put on a line of 16 across the zone, at right angles to those planes. As a check, the sums were repeated with lines of half as many, and with a Fourier series that is smoother from one line to the next, each time with other random shifts. That changes the given tables of Seebeck coefficients and conductivities by 2% or less, with a coefficient's size taken as at least 86 μV/K and at most 500.", "The highest power factor is sought among the dopings of 10¹⁷ to 10²¹ per cm³ that give the coefficient the carriers' own sign, and leave the Fermi level within 0.5 eV of the gap. At 900 K it is still rising at one of those limits.", "The remaining notes are on the crystal's structure and ground state.", "Another structure of this formula, one from Alexandria in space group R-3, lies 13 meV per atom below the crystal.", "Without spin–orbit coupling, a wide gap in r²SCAN of an oxide of Bi is typically within about 10% of the measured edge of absorption."]}, "run_times": {"this_property": ["r²SCAN+SOC single point with band energies, 8 runs (20 atoms, 36 k-points): from 8 s (bands at 5 k-points) to 72 s (bands at 56 k-points) on 16 vCPUs, summing to 5.9 min.", "Gaussian-process model of a hybrid's correction to the bands, 3 runs: 2 s each on 4 vCPUs (AMD EPYC), summing to 6 s.", "HSE06+SOC single point with band energies, 3 runs (20 atoms, 12 k-points, light settings): from 1.8 min (bands at 9 k-points) to 2.5 min (bands at 12 k-points) on 32 vCPUs (Intel Xeon), summing to 6.5 min.", "r²SCAN+SOC single point with band energies, 14 runs (20 atoms, 36 k-points): from 62 s (bands at 80 k-points) to 3.5 min (bands at 81 k-points) on 16 vCPUs (Intel Xeon), summing to 28 min.", "BoltzTraP2, band interpolation and Boltzmann transport, 3 runs (20 atoms, 11 bands): from 37 s (680 irreducible k-points) to 44 s (1,343 irreducible k-points) on 4 vCPUs (Intel Xeon), summing to 2.1 min.", "BoltzTraP2, band interpolation and search for valleys (20 atoms, 11 bands, 222 irreducible k-points): 6 s on 4 vCPUs (Intel Xeon).", "Together these used 13 vCPU-hours."]}}